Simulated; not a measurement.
{"formula": "MgGaAlTeSe3", "space_group": "P1", "property": "lattice thermal conductivity", "of": {"temperature_K": 300}, "method": {"name": "the phonons' Boltzmann equation with three-phonon, four-phonon and isotope scattering, and wave-like tunnelling between branches, on forces from r²SCAN+rVV10", "program": "The DFT code, phono3py 4.13 and FourPhonon 1.3, with our own scripts for the force constants", "known_error": "In our test of r²SCAN near 300 K on 44 crystals that are bonded in three dimensions, it lay typically 13% above single crystals' measured values and 50% above polycrystals', and one in ten was off by a factor of 2."}, "notes": ["Ga and Al are ordered here on sites with like surroundings, over which a real sample may mix them at random. The conductivity is the ordered model's. Scattering by disorder is left out, so the disordered alloy's may be several times lower, above all where it mixes unlike masses.", "The conductivity is a mean over directions, for the perfect lattice as it is at 0 K, whether or not that survives to this temperature.", "The force constants were fitted to the forces in 296 randomly displaced supercells, with Born charges found by perturbation theory with r²SCAN.", "The strongest bonds set the cubic forces' share, which says little of a loosely held atom.", "The carriers' medians are weighted by the heat that each mode carries, and that of the free path needn't be the product of the other two. These medians follow whichever modes still carry the heat, so more scattering can raise them.", "Branches are counted from the lowest at each wavevector.", "The phonons' mesh has 1,573 wavevectors, and a listed mode's share of the heat is that of all its equivalent wavevectors together. The modes nearest Γ also stand for the longer waves that the mesh misses, so their shares, and those of the lowest frequencies, depend on the mesh.", "Tunnelling between branches is in the conductivity, and is left out of the shares of the heat and of the medians.", "The grains' walls are taken to scatter every phonon. The values by axis within one grain include tunnelling.", "An element's sites are numbered in the order in which the structure lists them.", "Wavevectors q are in the reciprocal axes of the conventional cell.", "The values leave out spin–orbit coupling.", "The remaining notes are on the crystal's structure and ground state.", "The gap in r²SCAN+rVV10 is typically 20 to 30% too narrow, by our tests."], "structure": {"cell": {"a": 5.798, "b": 5.914, "c": 6.777, "alpha": 114.26, "beta": 114.51, "gamma": 91.06}, "sites": [["Mg", "1a", 0, 0, 0], ["Ga", "1a", 0.5276, 0.4895, 0.0132], ["Al", "1a", 0.7862, 0.2624, 0.5235], ["Te", "1a", 0.4071, 0.8624, 0.2974], ["Se", "1a", 0.1528, 0.1306, 0.7461], ["Se", "1a", 0.6255, 0.5963, 0.7429], ["Se", "1a", 0.9007, 0.3941, 0.2786]], "relaxed_in": "r²SCAN+rVV10", "starting_structure": "a calculated one from the Open Quantum Materials Database"}, "values": {"conductivity_W_per_m_K": 6.6, "conductivity_by_axis_W_per_m_K": {"a": 5.7, "b": 5.9, "c": 7.6}, "principal_conductivities_W_per_m_K": [5.6, 6.0, 8.2], "isotopically_pure_conductivity_W_per_m_K": 6.8, "conductivity_in_100_nm_grains_W_per_m_K": 3.5, "conductivity_by_axis_within_one_100_nm_grain_W_per_m_K": {"a": 3.0, "b": 3.2, "c": 4.0}, "frequency_below_which_heat_is_carried_in_100_nm_grains_cm-1": {"50%": 48, "90%": 97}, "percent_of_heat_by_the_lowest_three_branches_in_100_nm_grains": 73, "lattice_thermal_diffusivity_mm2_per_s": 4.6, "isochoric_heat_capacity_MJ_per_m3_K": 1.43, "heat_carriers": {"median_free_path_nm": 92, "median_speed_km_per_s": 2.2, "median_lifetime_ps": 39, "percent_of_heat_capacity_that_carries_half_the_heat": 1.3}, "frequency_below_which_heat_is_carried_cm-1": {"50%": 38, "90%": 84}, "percent_of_heat_by_frequency_cm-1": {"0 to 10": 2, "10 to 20": 16, "20 to 30": 18, "30 to 40": 18, "40 to 50": 17, "50 to 60": 9, "60 to 70": 5, "70 to 80": 4, "80 to 90": 3, "90 to 100": 3, "over 100": 5}, "percent_of_heat_by_branch": {"1": 33, "2": 29, "3": 23, "4": 3, "5": 2, "6": 2, "7 to 21": 8}, "modes_that_carry_the_most_heat": [{"branch": 1, "at": "q = (1/13, 0, 0)", "equivalent_wavevectors": 2, "frequency_cm-1": 9, "speed_km_per_s": 2.8, "lifetime_ps": 280, "percent_of_heat": 1.6}, {"branch": 3, "at": "q = (1/13, 0, 0)", "equivalent_wavevectors": 2, "frequency_cm-1": 19, "speed_km_per_s": 3.8, "lifetime_ps": 130, "percent_of_heat": 1.4}, {"branch": 3, "at": "q = (0, 1/11, 0)", "equivalent_wavevectors": 2, "frequency_cm-1": 22, "speed_km_per_s": 3.8, "lifetime_ps": 110, "percent_of_heat": 1.2}, {"branch": 3, "at": "q = (0, 0, 1/11)", "equivalent_wavevectors": 2, "frequency_cm-1": 20, "speed_km_per_s": 3.7, "lifetime_ps": 120, "percent_of_heat": 1.2}, {"branch": 1, "at": "q = (0, 1/11, 0)", "equivalent_wavevectors": 2, "frequency_cm-1": 11, "speed_km_per_s": 2.8, "lifetime_ps": 170, "percent_of_heat": 1.1}, {"branch": 3, "at": "q = (0, 1/11, −1/11)", "equivalent_wavevectors": 2, "frequency_cm-1": 25, "speed_km_per_s": 4.2, "lifetime_ps": 74, "percent_of_heat": 1.1}, {"branch": 2, "at": "q = (1/13, 0, 0)", "equivalent_wavevectors": 2, "frequency_cm-1": 12, "speed_km_per_s": 2.6, "lifetime_ps": 210, "percent_of_heat": 1.0}, {"branch": 3, "at": "q = (1/13, 0, −1/11)", "equivalent_wavevectors": 2, "frequency_cm-1": 23, "speed_km_per_s": 4.1, "lifetime_ps": 77, "percent_of_heat": 1.0}], "heat_capacity_weighted_anharmonic_linewidth_percent_of_frequency": 0.83, "cubic_forces_at_classical_thermal_displacements_percent_of_harmonic": 18, "four_phonon_percent_of_heat_carrying_phonons_scattering": 7, "tunnelling_percent_of_conductivity": 1}, "ground_state": {"method": "r²SCAN+rVV10", "program": "dft", "energy_above_hull_meV_per_atom": 37, "magnetic_order": "none"}, "notes_on_the_results": {"notes": ["The direction of the lowest principal value lies 24° from a.", "The conductivity would be 8% higher without four-phonon scattering, and 1% lower in the relaxation-time approximation.", "Our own correction for the longest sound waves, which phono3py's mesh samples poorly, gives 10% of the conductivity.", "By the fitted force constants, the lowest optical mode at Γ is 71 cm⁻¹, with 43% of its kinetic energy on Se (22% on Se3 and 11% on Se1) and 39% on Te; and the lowest mode of the waves that double the cell, at q = (0, 1/2, 1/2), is 38 cm⁻¹, with 40% of its kinetic energy on Se (19% on Se1 and 18% on Se2), 37% on Te and 14% on Ga. Under 40 cm⁻¹ the fit can be off by tens of cm⁻¹, and can hide a weak instability. A mode can be low because its atoms are heavy, so these shares needn't show which atom is held most loosely.", "A separate calculation of its harmonic spectrum, by frozen waves, found no imaginary mode at its own wavevectors."]}, "run_times": {"this_property": ["Drawing of randomly displaced supercells: 2 s on 4 vCPUs (AMD EPYC).", "r²SCAN+rVV10 single point, 208 runs: from 7 s (21 atoms, 18 k-points) to 16 s (35 atoms, 12 k-points) on 16 vCPUs (AMD EPYC), summing to 37 min.", "r²SCAN+rVV10 single point, 92 runs: from 14 s (21 atoms, 9 k-points) to 23 s (28 atoms, 2×2×2 k-mesh) on 4 vCPUs (AMD EPYC), summing to 27 min.", "r²SCAN DFPT permittivity and Born charges with their ground state (7 atoms, 100 k-points, further k-points of its own for the field's response): 23 s on 16 vCPUs (AMD EPYC).", "phono3py and FourPhonon, phonon Boltzmann transport with three-phonon scattering and randomly sampled four-phonon processes, after a fit of force constants to given forces (7 atoms, 1,573 three-phonon q-points): 9.1 min on 16 vCPUs (AMD EPYC).", "Together these used 14 vCPU-hours."]}}